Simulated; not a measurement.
{"formula": "La4Cu3Bi8", "space_group": "P-4m2", "property": "orbital make-up of the electronic states", "method": {"name": "r²SCAN+rVV10, with Löwdin's projections of the states", "program": "our DFT code", "known_error": "In our tests on 61 crystals, our DFT code and VASP agreed within 0.05 eV on a centre and 1 point on a share nine times in ten, but another choice of orbitals often changes a share by 10 to 60% of itself, and typically moves a centre by 0.1 eV, or by 0.3 for an early metal's d and 0.7 for a metal's p."}, "notes": ["Our DFT code projects the states on free atoms' orbitals, made orthogonal by Löwdin's method, and our own script averages over energy, so counts and shares are approximate.", "A shell's centre is the mean energy of the middle 80% of its filled states, over all its element's atoms, and its marks are the means around their 10% and 90% points. Its count includes its share of the bonds, so a formally empty shell has one too.", "Energies are from the Fermi level, and states are counted down to −12 eV, or −17 for La 5d, Bi 6s and Bi 6p. A shell may have gaps between its marks, so its centre is a mean and needn't be a level. Weight in a distant band can pull a mark far out, and the centre too.", "Densities of states are of both spins, and are converged to about 5%, except beside narrow peaks and in dips. Those at the Fermi level are averaged over about 0.1 eV, so beside a steep edge they take in its tail.", "The rest of the states lies in shells that aren't named, such as most elements' outer s, or in no orbital, as between the atoms. Most metals' empty p shells aren't projected on, so their neighbours' counts and shares take in part of that weight.", "The d shell of La is wide enough to take in part of the neighbours' states, so its weight in the filled states and at the Fermi level can be too high.", "The f shell of La is empty in the free atom, so its count is mixed in from other states, and its weight in the filled states and at the Fermi level depends much on the projection.", "These states are calculated without spin–orbit coupling, which would split Bi 6p."], "values": {"filled_shells": {"La 5d": {"electrons_per_atom": 2.2, "centre_eV": null, "lower_mark_eV": null, "upper_mark_eV": -0.6}, "La 4f": {"electrons_per_atom": 0.2, "centre_eV": -1.37, "lower_mark_eV": -4.6, "upper_mark_eV": -0.2}, "Cu 3d": {"electrons_per_atom": 9.8, "centre_eV": -3.12, "lower_mark_eV": -3.7, "upper_mark_eV": -2.1}, "Bi 6s": {"electrons_per_atom": 1.7, "centre_eV": -10.82, "lower_mark_eV": -11.9, "upper_mark_eV": -7.4}, "Bi 6p": {"electrons_per_atom": 3.4, "centre_eV": -2.42, "lower_mark_eV": -4.7, "upper_mark_eV": -0.7}}, "states_at_the_fermi_level_per_eV_per_atom": 0.37, "mean_states_per_eV_per_atom_in_ranges_from_the_fermi_level": {"−1.5 to 0 eV": 0.61, "−0.3 to 0 eV": 0.36, "0 to 0.3 eV": 0.31, "0 to 1.5 eV": 0.31}, "shares_at_the_fermi_level_percent": {"Bi 6p": 58, "La 5d": 20, "La 4f": 8, "Cu 3d": 5, "Bi 6s": 3, "the rest": 5}, "states_at_the_fermi_level_per_eV_per_atom_of_its_element": {"La 5d": 0.28, "La 4f": 0.1, "Cu 3d": 0.097, "Bi 6s": 0.023, "Bi 6p": 0.4}}, "structure": {"cell": {"a": 4.566, "c": 20.041}, "sites": [["La", "2g", 0, 0.5, 0.1203], ["La", "2g", 0, 0.5, 0.6133], ["Cu", "1a", 0, 0, 0], ["Cu", "1b", 0.5, 0.5, 0], ["Cu", "1c", 0.5, 0.5, 0.5], ["Bi", "2e", 0, 0, 0.2519], ["Bi", "2f", 0.5, 0.5, 0.2533], ["Bi", "2g", 0, 0.5, 0.4311], ["Bi", "2g", 0, 0.5, 0.9243]], "relaxed_in": "r²SCAN+rVV10", "starting_structure": "a calculated one from the Alexandria database"}, "ground_state": {"method": "r²SCAN+rVV10", "program": "our DFT code", "energy_above_hull_meV_per_atom": 13, "magnetic_order": "none"}, "notes_on_the_results": {"notes": ["Part of La 5d lies far down, among the s bands, which pull its lower mark down to −8.2 eV, and can pull its centre too, which comes out at −2.30 eV, so neither is given as a value.", "Within 1.5 eV of the Fermi level the density of states, per eV and atom and averaged over about 0.1 eV, is highest (1.00) at the lower end of that range. Within 1.5 eV of the Fermi level it is lowest (0.20) at +0.85 eV."]}, "run_times": {"this_property": ["Our DFT code, r²SCAN+rVV10 single point with density of states (15 atoms, 192 k-points, 900-point k-mesh for the density of states): 1.7 min on 16 vCPUs (AMD EPYC)."]}}